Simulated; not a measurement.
{"formula": "YRuIn5", "space_group": "P4/mmm", "property": "optical response and colour of a metal", "method": {"name": "r²SCAN", "program": "dft", "known_error": "In our tests on 21 metals, its reflectance near 633 nm missed the measured one by 4 percentage points in the median, but by 19 to 28 in copper, TiN and AuAl₂, and in an earlier test by 38 in VN."}, "notes": ["The spectrum is that of independent particles, without local fields or spin–orbit coupling. The free electrons' damping isn't calculated, but taken as 0.1 eV. The transitions between bands are smeared by 0.1 eV, and their lifetimes, which would smooth peaks and dips, are left out.", "A reflectance is a flat surface's at normal incidence, and the colour is that of its mirror reflection in daylight. They and ε are means over polarisations. The film is free-standing and has that mean ε, and the sunlight is AM1.5G. The sphere is far smaller than the wavelength, and a value for a range is a mean over photon energy. The dip is the lowest clear local minimum from 390 to 750 nm, and its place is only rough.", "The lowest plasmon is taken as the first energy at which ε₁ rises through zero with an ε₂ under 2, or under 5 if that zero is sharp. The strongest peak of energy loss can lie far higher. Over 8 eV ε₁ often grazes zero, so the plasmon can be many eV wide, and another zero could have counted. Its energy hasn't been tested against measurement."], "values": {"unscreened_plasma_energy_of_free_electrons_eV": 4.43, "least_unscreened_plasma_energy_over_polarisations_eV": 4.22, "polarisation_of_plasmon_and_onset": "none, as they are those of the mean ε", "lowest_plasmon_eV": 12.55, "interband_onset_eV": null, "reflectance_percent": {"450 nm": 57, "550 nm": 53, "633 nm": 50, "650 nm": 50}, "permittivity_at_633_nm": {"ε1": 4.9, "ε2": 20}, "dip_in_reflectance": {"wavelength_nm": 650, "reflectance_percent": 50}, "interband_ε2": {"0.5 eV": 54, "0.75 eV": 29, "1 eV": 25, "1.25 eV": 26, "1.5 eV": 22, "2 eV": 20, "3 eV": 17, "5 eV": 7.1}, "colour_CIELAB": {"L*": 78, "a*": 0, "b*": -4, "C*": 4}, "sunlight_absorbed_by_an_opaque_piece_percent": 42, "daylight_through_a_10_nm_film_percent": 20, "width_of_hyperbolic_range_eV": 0.0, "absorption_of_a_small_sphere_in_water_um2_per_um3": {"400 to 700 nm": 12, "700 to 1350 nm": 6.0}, "mean_interband_ε2_from_800_to_2500_nm": 29}, "structure": {"cell": {"a": 4.621, "c": 7.502}, "sites": [["Y", "1a", 0, 0, 0], ["Ru", "1b", 0, 0, 0.5], ["In", "1c", 0.5, 0.5, 0], ["In", "4i", 0, 0.5, 0.3035]], "relaxed_in": "r²SCAN", "starting_structure": "a calculated one from the Alexandria database"}, "ground_state": {"method": "r²SCAN", "program": "dft", "energy_above_hull_meV_per_atom": 1, "magnetic_order": "none"}, "notes_on_the_results": {"notes": ["The free electrons' plasma energy is 4.43 eV (4.5 across c and 4.2 along c). The mean ε₁ first rises through zero at 1.17 eV, but with an ε₂ of 27 that is too damped to count as a plasmon. The lowest zero that is sharp, or has little loss, is the plasmon at 12.55 eV.", "Up to 8 eV, the mean ε₂ of the transitions between bands has a local peak of 8.3 at 5.8 eV. It is already over 1 at 0.3 eV, the lowest energy that is looked at, so no onset is given. A clear window, in which it stays under 1 just above the plasmon, is looked for only where the plasmon lies under 5 eV.", "At 633 nm, depending on the polarisation, it reflects 48% across c and 54% along c, a contrast of 6 points.", "The absorption of a small sphere of it in water has no strong, clear peak between 0.5 and 5 eV, but rises to 75 μm² per μm³ by 5 eV. The sphere's plasmon needs ε₁ near −3.5 and a small ε₂.", "From 0.89 eV to 1.68 eV, ε₁ is negative for one polarisation and positive for another, and that is the widest of several such stretches. But to count as hyperbolic it has to be larger in size than ε₂ in both, and no such range is 0.05 eV wide. Within that stretch it comes nearest at 1.05 eV, where ε is −5.3 + 26i across c and 5.1 + 30i along c."]}, "run_times": {"this_property": ["r²SCAN single point with independent-particle optics (7 atoms, 384 k-points, 192-point k-mesh for the optics, 104 bands, k·p interpolation between the k-points): 59 s on 4 vCPUs (AMD EPYC)."]}}